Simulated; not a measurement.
{"formula": "Ag6AlSn", "space_group": "P4/mmm", "property": "Bader charges", "method": {"name": "r²SCAN, with Bader's analysis of the density", "program": "our DFT code", "known_error": "In our tests on over 100 crystals, our DFT code's and VASP's mean charges of an element differed by 0.01 e in the median, and by about 0.3 e at most, in perchlorates, where our DFT code's match a calculation with all the electrons."}, "notes": ["Sites are numbered by element in the order of the structure's list, and are given only where an element's atoms differ by 0.05 e or more.", "A Bader charge is not an oxidation state: in a salt it's usually smaller, and in an alloy it also counts how the atoms share the space.", "Our own script averages the atoms' charges, and gives any maximum of the density on a bond between two like atoms of a non-metal or metalloid to those atoms.", "Electrons between the atoms, as in an electride, count as an atom's unless the density has a maximum there.", "The values leave out spin–orbit coupling.", "The remaining notes are on the crystal's structure and ground state.", "r²SCAN puts grey tin, the reference for Sn, about 0.1 eV per atom too far below white tin, the metal (against the real difference in Mehl et al., arXiv:2010.07168). So a metal's formation energy can be about 0.1 eV too high for each Sn atom, as our fit to measured intermetallics also finds, with a wide scatter. That changes its energy above the hull only where elemental Sn is a competing phase."], "structure": {"cell": {"a": 4.133, "c": 8.303}, "sites": [["Ag", "1a", 0, 0, 0], ["Ag", "1b", 0, 0, 0.5], ["Ag", "4i", 0, 0.5, 0.2375], ["Al", "1c", 0.5, 0.5, 0], ["Sn", "1d", 0.5, 0.5, 0.5]], "relaxed_in": "r²SCAN", "starting_structure": "a calculated one from the Alexandria database"}, "values": {"mean_charges_e": {"Ag": -0.21, "Al": 1.01, "Sn": 0.25}, "charges_of_unlike_sites_e": {"Ag1": -0.26, "Ag2": -0.11, "Ag3": -0.22}, "mean_basin_volumes_Å3": {"Ag": 18.2, "Al": 12.2, "Sn": 20.4}}, "ground_state": {"method": "r²SCAN", "program": "our DFT code", "energy_above_hull_meV_per_atom": 56, "magnetic_order": "none"}, "run_times": {"this_property": ["Our DFT code, r²SCAN single point with Bader charges (8 atoms, 576 k-points): 18 s on 4 vCPUs (AMD EPYC)."]}}